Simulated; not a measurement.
{"property": "capture of carriers at a defect's level", "host": "Hf₀.₅Zr₀.₅O₂ in hafnia's polar orthorhombic form, with Hf and Zr in alternate (001) planes", "formula": "HfZrO4", "space_group": "Pc", "defect": "C on a site of O next to Y on a site of Hf", "symbol": "C_O–Y_Hf", "level": "(+1/0)", "lies_on": "site 1 of O's 4 kinds (1 Hf and 2 Zr at a mean 2.11 Å in the crystal)", "series": ["Capture at the levels of C_O–Y_Hf in Hf₀.₅Zr₀.₅O₂ in hafnia's polar orthorhombic form, with Hf and Zr in alternate (001) planes", "Capture at the (+1/0) level of C_O in Hf₀.₅Zr₀.₅O₂ in hafnia's polar orthorhombic form, with Hf and Zr in alternate (001) planes, alone and with a neighbouring defect", "Capture at the (+1/0) level of Y_Hf in Hf₀.₅Zr₀.₅O₂ in hafnia's polar orthorhombic form, with Hf and Zr in alternate (001) planes, alone and with a neighbouring defect"], "method": "Every value is calculated by DFT, and not measured, in our plane-wave PAW DFT code. Each is under its method's name: the screened hybrid HSE06; DD-r²SCAN, which is r²SCAN with a share of 1/ε∞ = 0.205 of unscreened exact exchange; the middle-range hybrid HISS; or plain r²SCAN, whose gap is too narrow. The cell has 144 sites, on r²SCAN's lattice, with one mean-value k-point and smooth cutoffs centred on 510 eV (HSE06 and HISS) and 540 eV (DD-r²SCAN and r²SCAN). Each charge's start came from a search of many sites, shapes and spins in r²SCAN and HSE06, on an earlier build. HSE06 relaxed those starts. To find two states that a downhill path joins, one charge's structure is then given the other charge and relaxed. Each method relaxed both states at those spins, and followed each along the line through the minima, with closed shells kept unpolarised. Lower electronic states were searched for at both minima's structures, and not at the other points. The points take a looser SCF tolerance than the default, which moved a test's energy by under 0.2 meV. Where the carrier leaves its orbital on the defect, the difference of the two curves is extended as a straight line. Levels have Kumagai and Oba's correction (Phys. Rev. B 89, 195205), and count from that method's own band edges. The ions beyond the cell are added, as a second vibration that a point charge displaces, to the relaxation energies, Huang–Rhys factors, light, barriers and cross-sections. Cross-sections follow Alkauskas, Yan and Van de Walle (Phys. Rev. B 90, 075202), on each method's anharmonic curves. All take HSE06's electron–phonon coupling with the bands within 26 meV of the edge, uncorrected for the cell's charge, and a point charge's Sommerfeld factor at HSE06's harmonic mean mass. That analysis is by our own code. There is no spin–orbit coupling, dispersion term, vibrational entropy or narrowing of the gap by vibrations.", "lab_check": {"result": "This kind missed most of the marks that were set before it was compared with measurements. Only its levels passed. The figures are HSE06's, mostly for Si, Ge and GaN, and no gate oxide or silicon nitride was checked.", "levels": "Passed in HSE06 and DD-r²SCAN, and missed in the other two. 55 of 57 were found, and missed by 0.13 eV on average (10% of the gap), and by up to 0.67. DD-r²SCAN's missed by 0.13, HISS's by 0.18 and r²SCAN's by 0.28. Differences within a host missed by 0.14 eV, which is 90% of their mean size, though those over 0.2 eV had the right sign in 93% of pairs. The only three in oxides (Ga₂O₃ and ZnO) were all about 0.4 eV too shallow (34 to 71% of their depth). HSE06's gaps of GaN and AlN are 8% too narrow, and the other hybrids' 5 to 16% too wide. Oxides' gaps may be further off.", "relaxation_energies": "Missed. 20 were too large by 0.17 eV on average (53% of the measured mean), as an offset and not a factor, and the other hybrids' were larger still. In GaN about 0.07 eV of that comes from how the measured ones are defined. Changes within a host were good to 28%, and those over 0.1 eV had the right sign in 96% of pairs. Ten phonon energies were 37% too low, largely as they leave out the ions beyond the cell.", "light": "Missed. All 16 energies were too low, by 0.45 eV on average (17%; DD-r²SCAN's missed by 12% and HISS's by 11%) and by up to 1.3 in ZnO, though changes over 0.2 eV within a host all had the right sign. Ten widths in GaN were within 11% on average, but their order was unreliable.", "cross_sections": "Missed badly. 30 of 44 got a value. The 16 that release under three times their relaxation energy were off by a median factor of 10, and by up to 10⁵. The other 14 were off by a median factor of about 6,000, and by up to 10¹⁰ or more, nearly all too low, as were all 7 at attractive centres.", "barriers": "Missed. The cross-sections' own had a value for only 11, which missed by 0.02 eV on average, or as much as their size. Of the 16 classical barriers on the curves, 8 were under 0.1 eV, and the rest were 0.12 to 2.3 eV. So a high barrier or a small cross-section here doesn't show that the real capture is slow."}, "known_error": "A random sample, of 69 levels of 25 defects, was repeated in HSE06 in a cell about twice as large, at one k-point. In gaps over 2 eV the levels moved by 0.3% of the gap on average, the relaxation energies by 1.5% of their mean and the barriers by 5% of theirs. In narrower gaps those were 1.3%, 7% and 27%, the last mostly in a few cases. Cross-sections typically moved under twofold, but at worst by over 10⁵ (in Ge). By the later, fuller set of those repeats, about one in nine distances between the minima, and one in seven Huang–Rhys factors, moved by 10% or more. Searching 26 crossings in all coordinates changed their barriers by about 20% of their mean, and lowered 5 by over 0.1 eV. In a small cell, VASP's HSE06 repeated 172 sums of the two relaxation energies to 0.3% of their mean in the wider gaps, and to 0.5% in the narrower. In one more it ended in another electronic state, and was 55% higher. A barrier that rests on an extended curve is rough. Searching 61 defects again, with three times the random moves, found a lower state at 7 of their 183 stable charges (4%).", "definitions": "Q is the mass-weighted distance along the straight line from the higher charge's minimum (x = 0) to the lower's (x = 1). A charge's relaxation energy is its energy at the other's structure above its own minimum. Its phonon energy is from the cell's curvature along Q about that minimum, and its Huang–Rhys factor counts the phonons in its relaxation. A barrier on the curves is the least classical energy at which the two states meet, with the carrier at its band's edge. Tunnelling or a crossing off the line can make a real activation energy far lower, and a repulsive centre's field adds to it. Marcus's is (released − λ)²/4λ, for the mean relaxation energy λ, where the two are within twofold. A capture is inverted if it releases more than the final charge's relaxation energy. Light's energies are vertical ones, between the level and that band's edge. They're given where they lie in the gap and both charges keep the carrier on the defect, and don't show that it glows. A width is at half height, for a Gaussian. It takes one vibration along the line for all those in the cell, and so is narrower than they would give wherever soft and stiff ones both take part. A cross-section is for direct capture by many phonons alone, into one final structure, and is the coefficient over √(3kT/m), with the density-of-states mass. It leaves out capture through excited or hydrogen-like states, other vibrations, Auger capture and light, so a real one can be far larger. The carrier is taken to be in its band, though many oxides trap holes by themselves. A host's atom between the sites, with an empty site beside it, has sometimes just swung aside by about 1 Å, with its bonds whole. A small v is a vacancy.", "notes_with_values_in_HSE06_unless_they_name_another_method": ["In this host HSE06 traps a hole with no defect, about 0.35 eV from its band's edge. So a defect binds one only by as much as its level is deeper than that.", "Some of these results are doubtful; see the notes after them."], "band_gap_eV": {"HSE06": 5.62, "DD-r²SCAN": 6.33, "HISS": 6.49, "r²SCAN": 4.47}, "level_above_valence_band_eV": {"HSE06": 3.32, "DD-r²SCAN": 3.52, "HISS": 3.87, "r²SCAN": 2.39}, "distance_between_the_minima_u½Å": {"HSE06": 5.35, "DD-r²SCAN": 5.34, "HISS": 5.3, "r²SCAN": 5.33}, "longest_move_of_an_atom_Å": {"HSE06": 0.83, "DD-r²SCAN": 0.83, "HISS": 0.82, "r²SCAN": 0.82}, "part_of_each_relaxation_energy_from_ions_beyond_the_cell_eV": 0.29, "states": [{"charge": 1, "net_spin_μB": 0, "structure_in_HSE06": "One C lies between the sites, with 2 O at 1.48 Å and 2 Zr at 2.11 to 2.24 Å. One Y lies on a 7-fold site of Hf, with 7 O at 2.15 to 3.00 Å. A 3-fold site of O is empty, 1.24 Å from the C and 2.18 Å from the Y. Those two atoms are 3.33 Å apart.", "relaxation_energy_eV": {"HSE06": 1.91, "DD-r²SCAN": 1.9, "HISS": 2.01, "r²SCAN": 1.72}, "phonon_energy_meV": {"HSE06": 70, "DD-r²SCAN": 69, "HISS": 74, "r²SCAN": 65}, "Huang_Rhys_factor": {"HSE06": 27.0, "DD-r²SCAN": 27.0, "HISS": 27.0, "r²SCAN": 25.0}}, {"charge": 0, "net_spin_μB": 1, "structure_in_HSE06": "One C lies 0.74 Å from a 3-fold site of O, with 1 O at 1.40 Å, 2 Zr at 2.18 to 2.21 Å, 1 Y at 2.52 Å and 1 Hf at 2.73 Å. One Y lies on a 7-fold site of Hf, with 7 O at 2.16 to 3.00 Å and 1 C at 2.52 Å. Those two atoms are 2.52 Å apart. Of the host's other atoms, these have drawn apart: Zr–O from 2.16 to 2.88 Å.", "relaxation_is_a_rough_one_from_an_extended_curve_in": "HSE06, DD-r²SCAN, HISS and r²SCAN", "relaxation_energy_eV": {"HSE06": 2.98, "DD-r²SCAN": 3.25, "HISS": 3.38, "r²SCAN": 2.88}, "phonon_energy_meV": {"HSE06": 34, "DD-r²SCAN": 35, "HISS": 36, "r²SCAN": 33}, "Huang_Rhys_factor": {"HSE06": 82.0, "DD-r²SCAN": 88.0, "HISS": 89.0, "r²SCAN": 81.0}}], "electron_capture": {"reaction": "C_O–Y_Hf(+1) + e⁻ → C_O–Y_Hf(0)", "centre": "attractive", "energy_released_eV": {"HSE06": 2.3, "DD-r²SCAN": 2.81, "HISS": 2.63, "r²SCAN": 2.08}, "barrier_rests_on_an_extended_curve_in": "HSE06, DD-r²SCAN, HISS and r²SCAN", "barrier_on_the_curves_eV": {"DD-r²SCAN": 0.04}, "Marcus's_barrier_eV": {"HSE06": 0.0, "DD-r²SCAN": 0.01, "HISS": 0.0, "r²SCAN": 0.01}, "absorbed_light_that_frees_the_carrier_eV": {"HSE06": 4.21, "DD-r²SCAN": 4.72, "HISS": 4.63, "r²SCAN": 3.8}, "no_cross_section": "No usable electron–phonon coupling was obtained."}, "hole_capture": {"reaction": "C_O–Y_Hf(0) + h⁺ → C_O–Y_Hf(+1)", "centre": "neutral", "energy_released_eV": {"HSE06": 3.32, "DD-r²SCAN": 3.52, "HISS": 3.87, "r²SCAN": 2.39}, "barrier_on_the_curves_eV": {"HSE06": "not found, as the level stops moving", "DD-r²SCAN": "not found, as the level stops moving", "HISS": "not found, as the level stops moving"}, "Marcus's_barrier_eV": {"HSE06": 0.08, "DD-r²SCAN": 0.09, "HISS": 0.13, "r²SCAN": 0.0}, "emitted_light_eV": {"HSE06": 1.41, "DD-r²SCAN": 1.61, "HISS": 1.86, "r²SCAN": 0.67}, "its_width_at_0_K_eV": {"HSE06": 0.42, "DD-r²SCAN": 0.43, "HISS": 0.43, "r²SCAN": 0.41}, "no_cross_section": "No usable electron–phonon coupling was obtained."}, "agreement_between_methods": {"the_level_lies": {"in the gap's upper half": "HSE06, DD-r²SCAN, HISS and r²SCAN"}, "the_electron's_capture_is": {"not inverted": "HSE06, DD-r²SCAN, HISS and r²SCAN"}, "the_hole's_capture_is": {"inverted": "HSE06, DD-r²SCAN, HISS and r²SCAN"}, "range_of_λ_among_the_hybrids_as_percent_of_its_mean": 10}, "atoms_in_HSE06": {"orbital_that_takes_the_carrier": "By Löwdin's projections at x = 0.43 and one k-point, which can make like atoms differ, it has 38% on C1 (mostly p), 13% on O2 (mostly p), 12% on Zr2 (mostly d), 7% on Y1 (mostly d) and 5% on O1 (mostly p), and 2% on the half of the atoms that is furthest from the defect.", "bonds_and_near_distances_that_change_most_Å_from_+1_to_0": ["O2–C1 1.483 → 2.767", "C1–Y1 3.330 → 2.517", "Hf2–C1 3.191 → 2.732", "Zr3–O1 2.594 → 2.877", "O2–Hf3 2.362 → 2.091", "O2–Hf1 2.173 → 2.031"], "columns": "atom | place at x = 0, in Å from the defect's middle | move to x = 1, in Å | moments at x = 0 and 1, in μB | Bader charges likewise", "nearest_atoms": ["C1 | 0.76 0.64 1.14 | -0.20 -0.09 -0.80 | 0.00 0.49 | -0.04 -0.56", "Y1 | -0.67 -0.82 -1.49 | 0.05 0.05 0.04 | 0.00 0.08 | 2.27 2.25", "O1 | 2.07 0.86 0.50 | -0.14 -0.07 -0.22 | 0.00 0.15 | -1.25 -1.27", "O2 | 1.11 0.34 2.55 | 0.07 -0.23 0.45 | 0.00 0.02 | -1.25 -1.37", "Zr1 | 1.80 -1.19 1.04 | -0.08 0.09 0.12 | 0.00 0.02 | 2.51 2.58", "O3 | -1.51 1.00 -2.26 | -0.05 -0.03 -0.05 | 0.00 0.00 | -1.38 -1.38", "O4 | -2.04 -1.88 -0.12 | 0.01 0.01 0.00 | 0.00 0.00 | -1.39 -1.39", "Zr2 | -1.00 2.03 1.13 | 0.03 -0.05 -0.05 | 0.00 0.12 | 2.63 2.63", "O5 | 1.17 0.24 -2.21 | -0.02 0.06 -0.17 | 0.00 0.01 | -1.38 -1.37", "O6 | 0.52 -2.25 -2.79 | 0.00 0.01 0.02 | 0.00 0.00 | -1.39 -1.40", "O7 | -2.25 -1.87 -2.76 | 0.01 0.00 0.00 | 0.00 0.01 | -1.39 -1.38", "O8 | 0.62 -2.26 -0.21 | 0.02 -0.01 0.06 | 0.00 0.01 | -1.39 -1.39", "O9 | -2.50 0.80 0.25 | -0.03 0.00 0.01 | 0.00 0.00 | -1.40 -1.39", "O10 | 0.60 2.93 -0.23 | 0.09 0.15 -0.02 | 0.00 0.00 | -1.38 -1.37", "Hf1 | 2.04 1.98 3.63 | -0.02 -0.12 -0.02 | 0.00 0.01 | 2.79 2.78", "Hf2 | 1.97 1.93 -1.51 | -0.04 0.02 -0.04 | 0.00 0.03 | 2.77 2.75", "Hf3 | -0.65 -0.84 3.60 | 0.06 0.04 0.03 | 0.00 0.00 | 2.79 2.78", "Zr3 | 4.36 1.91 1.15 | 0.07 0.03 0.00 | 0.00 0.01 | 2.73 2.72"]}, "curves_in_HSE06": {"columns": "x | Q in u½Å | the cell's energy in eV above its own minimum, of C_O–Y_Hf(+1) | of C_O–Y_Hf(0). Brackets mark a point that the curve leaves out, as one charge's electrons are changing their state there or before it, and a dash one that wasn't obtained.", "points": ["-0.29 | -1.55 | 2.685 | –", "-0.23 | -1.26 | 1.453 | –", "-0.17 | -0.91 | 0.611 | (2.790)", "-0.15 | -0.78 | 0.415 | (2.592)", "0.00 | 0.00 | 0.000 | (2.124)", "0.14 | 0.76 | 0.170 | (1.982)", "0.29 | 1.53 | 0.461 | 1.616", "0.43 | 2.29 | 0.730 | 1.105", "0.57 | 3.05 | 0.955 | 0.643", "0.71 | 3.82 | 1.157 | 0.295", "0.86 | 4.58 | 1.368 | 0.077", "1.00 | 5.35 | 1.623 | 0.000", "1.20 | 6.39 | 2.117 | 0.165", "1.37 | 7.31 | 2.776 | 0.630", "1.53 | 8.18 | 3.704 | 1.431", "1.69 | 9.05 | (4.982) | 2.632"]}, "host_crystal": {"primitive_cell_Å": ["0.0000 5.0511 0.0000", "-0.0077 0.0000 5.0781", "5.2654 0.0000 -0.0080"], "supercell_matrix": [[-2, 1, -1], [1, -2, -1], [-1, -2, 1]], "nearest_image_Å": 12.5, "means_over_directions_in_r²SCAN": {"optical_permittivity": 4.88, "static_permittivity": 23.6, "mean_longitudinal_optical_phonon_meV": 83}, "masses_of_one_band_and_valley_in_HSE06": {"electron": {"density_of_states": 1.8, "harmonic_mean": 1.8}, "hole": {"density_of_states": 2.5, "harmonic_mean": 1.7}}}, "notes_on_the_results": {"notes_with_values_in_HSE06_unless_they_name_another_method": ["In C_O–Y_Hf(+1), C has left its site.", "At the other charge's structure C_O–Y_Hf(+1) has a lower electronic state than the one whose values are given: by 0.36 eV in HSE06 (net spin 2 μB), 0.53 eV in DD-r²SCAN (net spin 2 μB), 0.32 eV in HISS (net spin 0 μB) and 0.42 eV in r²SCAN (net spin 2 μB).", "C_O–Y_Hf(0) is never the lowest charge (a negative U), by at least 0.03 eV: +1 and -1 are equal at 3.29 eV from the valence band's edge, though their lowest states and its own aren't all on one kind of site.", "In HSE06, DD-r²SCAN and HISS the level stops moving along the line before it reaches the valence band. An excited state, which an extended curve may follow, or other motions could still take it there, so this doesn't show that holes are captured slowly.", "In HSE06, DD-r²SCAN and HISS the carrier changes its orbital on the defect between the minima. The curves keep to one orbital, so barriers beyond that change are less sure.", "In HSE06, DD-r²SCAN, HISS and r²SCAN an atom moves by over 0.6 Å, so one straight vibration describes the change only roughly."]}, "run_times": ["HSE06 relaxation and search for lower electronic states in our DFT code, 3 runs (144 atoms): 33 to 49 s each on one H100.", "HSE06 in our DFT code: both charges' relaxations, the points of both curves, and the searches for lower electronic states (144 atoms): 302 s on one H100.", "HSE06 relaxation of the perfect supercell, and band edges in the primitive cell, in our DFT code (144 atoms): 24 s on one H200.", "DD-r²SCAN in our DFT code: both charges' relaxations, the points of both curves, and the searches for lower electronic states (144 atoms): 359 s on one H100.", "DD-r²SCAN relaxation of the perfect supercell, and band edges in the primitive cell, in our DFT code (144 atoms): 24 s on one H200.", "HISS in our DFT code: both charges' relaxations, the points of both curves, and the searches for lower electronic states (144 atoms): 394 s on one H100.", "HISS relaxation of the perfect supercell, and band edges in the primitive cell, in our DFT code (144 atoms): 34 s on one H200.", "r²SCAN in our DFT code: both charges' relaxations, the points of both curves, and the searches for lower electronic states (144 atoms): 1,418 s on 32 vCPUs (AMD EPYC 9755).", "r²SCAN relaxation of the perfect supercell, and band edges in the primitive cell, in our DFT code (144 atoms): 17 s on 32 vCPUs (AMD EPYC)."]}